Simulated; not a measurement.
{"formula": "SrSn(AsO4)2", "space_group": "C2/m", "property": "Bader charges", "method": {"name": "r²SCAN, with Bader's analysis of the density", "program": "our DFT code", "known_error": "In our tests on over 100 crystals, our DFT code's and VASP's mean charges of an element differed by 0.01 e in the median, and by about 0.3 e at most, in perchlorates, where our DFT code's match a calculation with all the electrons."}, "notes": ["A Bader charge is not an oxidation state: in a salt it's usually smaller, and in an alloy it also counts how the atoms share the space.", "Our own script averages the atoms' charges, and gives any maximum of the density on a bond between two like atoms of a non-metal or metalloid to those atoms.", "The values leave out spin–orbit coupling.", "The remaining notes are on the crystal's structure and ground state.", "The gap in r²SCAN is typically 20 to 30% too narrow, by our tests."], "values": {"mean_charges_e": {"Sr": 1.72, "Sn": 2.68, "As": 2.85, "O": -1.26}, "mean_basin_volumes_Å3": {"Sr": 18.1, "Sn": 9.6, "As": 7.8, "O": 15.8}}, "structure": {"cell": {"a": 8.182, "b": 5.52, "c": 7.607, "beta": 93.35}, "sites": [["Sr", "2a", 0, 0, 0], ["Sn", "2c", 0, 0, 0.5], ["As", "4i", 0.3707, 0, 0.7181], ["O", "4i", 0.2455, 0, 0.5344], ["O", "4i", 0.2979, 0, 0.916], ["O", "8j", 0.0098, 0.2471, 0.296]], "relaxed_in": "r²SCAN", "starting_structure": "a calculated one, made by putting other elements into a structure from the Materials Project or the Crystallography Open Database and relaxing it with the learned potential PET-OMat"}, "ground_state": {"method": "r²SCAN", "program": "our DFT code", "energy_above_hull_meV_per_atom": 15, "magnetic_order": "none"}, "run_times": {"this_property": ["Our DFT code, r²SCAN single point with Bader charges (12 atoms, 240 k-points): 20 s on 4 vCPUs (AMD EPYC)."]}}